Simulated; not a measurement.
{"formula": "FrGdPo2", "space_group": "R-3m", "property": "effective masses", "method": {"name": "r²SCAN+rVV10 without spin–orbit coupling or phonons, as the bare bands' conductivity masses, averaged over each edge's carriers at 300 K", "program": "The DFT code and BoltzTraP2 26.3.1", "known_error": "We have no test on magnets, whose masses depend strongly on the functional."}, "notes": ["A carrier's mass is the harmonic mean over directions.", "The distance to the next band is the least at one k-point, among the states within 0.1 eV of the edge.", "The masses are averaged over magnetic domains.", "The moments are held in their order, which a real crystal may have lost at 300 K. Another order, even of nearly the same energy, can halve or double a heavy mass.", "The remaining notes are on the crystal's structure and ground state.", "Nearly all the compounds of Fr and Po from which the hull is built are copies of like elements' compounds, so a missing competing phase is likelier than usual.", "Without spin–orbit coupling, the gap in r²SCAN+rVV10 of a compound of Pb, Bi or Po can be far wider than the real one, as it is in PbTe and Bi₂Te₃.", "With spin–orbit coupling a gap in r²SCAN+rVV10 is usually too narrow, so it needn't be nearer the real one than the gap without.", "r²SCAN+rVV10 can choose the wrong magnetic order, or give one to a crystal that really has none."], "caution": "Some of these results are doubtful; see the notes after them.", "structure": {"cell": {"a": 4.643, "c": 27.634}, "sites": [["Fr", "3a", 0, 0, 0], ["Gd", "3b", 0, 0, 0.5], ["Po", "6c", 0, 0, 0.2305]], "relaxed_in": "r²SCAN+rVV10", "starting_structure": "a guess, made by putting other elements into another crystal's structure, with its cell estimated from like compounds, by learned potentials and a fit to DFT's volumes"}, "values": {"electron_mass_mₑ": 0.59, "electron_masses_by_direction_mₑ": {"in the ab plane": 0.53, "along c": 0.76}, "electron_density_of_states_mass_mₑ": 0.97, "effective_density_of_conduction_states_at_300_K_per_cm3": 2.4e+19, "distance_to_the_next_conduction_band_of_its_spin_eV": 0.14, "hole_mass_mₑ": 0.55, "hole_masses_by_direction_mₑ": {"in the ab plane": 0.39, "along c": 3.1}, "hole_density_of_states_mass_mₑ": 1.1, "effective_density_of_valence_states_at_300_K_per_cm3": 2.8e+19, "distance_to_the_next_valence_band_of_its_spin_eV": 0.0}, "ground_state": {"method": "r²SCAN+rVV10", "program": "dft", "energy_above_hull_meV_per_atom": 0, "magnetic_order": "antiferromagnetic"}, "notes_on_the_results": {"notes": ["Spin–orbit coupling, which is left out, takes much of r²SCAN+rVV10's gap, so the real masses may be far from these, and even several times lighter.", "The magnetic cell is twice as large as the crystal's primitive cell. That folds the bands, so the next band can be the same one, brought from another wavevector."]}, "run_times": {"this_property": ["r²SCAN+rVV10 single point with band energies, 6 runs (8 atoms, 128 k-points, spin-polarised): from 52 s (bands at 272 k-points) to 2.1 min (bands at 50 k-points) on 16 vCPUs, summing to 8.3 min.", "BoltzTraP2, band interpolation and Boltzmann transport (8 atoms, 24 bands, 660 irreducible k-points): 37 s on 4 vCPUs (Intel Xeon).", "Together these used 2.3 vCPU-hours."]}}